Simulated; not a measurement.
{"formula": "Ca3Pd2In9", "space_group": "Immm", "property": "Bader charges", "method": {"name": "r²SCAN, with Bader's analysis of the density", "program": "our DFT code", "known_error": "In our tests on over 100 crystals, our DFT code's and VASP's mean charges of an element differed by 0.01 e in the median, and by about 0.3 e at most, in perchlorates, where our DFT code's match a calculation with all the electrons."}, "notes": ["Sites are numbered by element in the order of the structure's list, and are given only where an element's atoms differ by 0.05 e or more.", "A Bader charge is not an oxidation state: in a salt it's usually smaller, and in an alloy it also counts how the atoms share the space.", "Our own script averages the atoms' charges, and gives any maximum of the density on a bond between two like atoms of a non-metal or metalloid to those atoms.", "Electrons between the atoms, as in an electride, count as an atom's unless the density has a maximum there."], "structure": {"cell": {"a": 4.645, "b": 10.854, "c": 13.244}, "sites": [["Ca", "2a", 0, 0, 0], ["Ca", "4i", 0, 0, 0.3036], ["Pd", "4h", 0, 0.1746, 0.5], ["In", "2d", 0.5, 0, 0.5], ["In", "8l", 0, 0.2859, 0.1336], ["In", "8l", 0, 0.367, 0.3524]], "relaxed_in": "r²SCAN", "starting_structure": "a calculated one from the Alexandria database"}, "values": {"mean_charges_e": {"Ca": 1.37, "Pd": -0.81, "In": -0.28}, "charges_of_unlike_sites_e": {"In1": 0.0, "In2": -0.2, "In3": -0.43}, "mean_basin_volumes_Å3": {"Ca": 15.2, "Pd": 23.2, "In": 26.9}}, "ground_state": {"method": "r²SCAN", "program": "our DFT code", "energy_above_hull_meV_per_atom": 51, "magnetic_order": "none"}, "run_times": {"this_property": ["Our DFT code, r²SCAN single point with Bader charges (14 atoms, 288 k-points): 25 s on 16 vCPUs (Intel Xeon)."]}}